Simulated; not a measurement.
{"formula": "HoNiB4", "space_group": "I4/mmm", "property": "surface energy and work function", "of": {"face": "(1 1 0)", "terminations": ["B, with Ho at 0.18 Å beneath it as cut", "B, with Ni at 0.85 Å beneath it as cut"]}, "method": {"name": "r²SCAN on a slab", "program": "our DFT code", "known_error": "In our r²SCAN tests, work functions were 0.2 eV too low on average and up to 0.7 (37 faces of 16 crystals), and five elements' mean surface energies within 21% of measurement; compounds' are untested."}, "notes": ["The slab has no spin, so any moment that Ni would take up at the face is left out.", "The surface stress is rough: in our test on one face of a metal, it went from 0.8 to 1.9 N/m with the mesh and the thickness.", "The cut breaks 35.7 Ho–B (2.75 to 2.86 Å), 17.8 Ni–B (2.06 to 2.17 Å), 8.9 B–B (1.74 Å) and 8.9 Ho–Ni (2.94 Å) bonds per nm², for the two new faces together.", "The slab's two sides differ, so its energy and stress are their means, and any pair of numbers is in the order of the terminations.", "The slab is bare and stoichiometric. A learned potential (PET-OMat) chose its cut and starting positions, from which r²SCAN relaxed it, with its middle held. A reconstruction may have been missed, and no other thickness was tried.", "The remaining notes are on the crystal's structure and ground state.", "Ho is calculated as trivalent, with its 4f electrons held in the core, so their moment and levels are left out. Its PAW file is pslibrary's, regenerated with an added f projector that was set by agreement with VASP."], "structure": {"cell": {"a": 7.482, "c": 8.476}, "sites": [["Ho", "4d", 0, 0.5, 0.25], ["Ho", "4e", 0, 0, 0.2961], ["Ni", "8i", 0.2276, 0, 0], ["B", "16l", 0.2238, 0.3883, 0], ["B", "16m", 0.2327, 0.2327, 0.1526]], "relaxed_in": "r²SCAN", "starting_structure": "a calculated one from the Materials Project", "slab": {"atoms": 48, "thickness_A": 10.6, "surface_cell": {"a": 6.78, "b": 6.78, "gamma": 102.6}}}, "values": {"mean_surface_energy_J_per_m2": 2.58, "work_function_eV": [3.6, 5.04], "mean_tensile_surface_stress_averaged_over_directions_N_per_m": 1.7, "outer_atoms_move_out_from_slab_middle_A": [{"B": -0.18}, {"B": -0.18}]}, "ground_state": {"method": "r²SCAN", "program": "our DFT code", "energy_above_hull_meV_per_atom": 0, "magnetic_order_without_4f_moments": "none"}, "notes_on_the_results": {"notes": ["Another cut of this face gives 2.54 J/m², as the mean of its two sides."]}, "run_times": {"this_property": ["The learned potential PET-OMat, first guess at the structure, which DFT may not use (24 atoms): 8 s on 4 vCPUs (AMD EPYC).", "The learned potential PET-OMat, screening and relaxations of candidate slabs, 4 runs: from 2.4 min (at most 112 atoms, 1 face) to 5.5 min (at most 112 atoms, 7 faces) on 16 vCPUs (AMD EPYC), summing to 16 min.", "Our DFT code, r²SCAN relaxation in a fixed cell, 5 runs (cell with vacuum): from 33 s (48 atoms, 36 k-points, 6 steps) to 2.5 min (96 atoms, 18 k-points, 8 steps) on 16 vCPUs (AMD EPYC), summing to 6.1 min.", "Our DFT code, r²SCAN single point, 9 runs: from 26 s (24 atoms, 768 k-points) to 2.0 min (96 atoms, 32 k-points, cell with vacuum) on 16 vCPUs (AMD EPYC), summing to 11 min.", "Together these used 8.9 vCPU-hours.", "These runs were for 5 cuts of its faces together."]}}